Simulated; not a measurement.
{"formula": "ZnMn2SnO6", "space_group": "R3", "property": "refractive index and optical absorption", "method": {"name": "r²SCAN+U by independent particles, moved to HSE06's gap, without excitons, local fields, phonons or spin–orbit coupling", "program": "our DFT code", "known_error": "We have no test on magnets, and in our tests on 54 other crystals with direct gaps over 1.2 eV, it missed the refractive index measured below the gap by 3% on average."}, "notes": ["In a magnet one shift for all transitions is crude, and those within an ion's own shell, which colour many such crystals, are missing.", "The onsets share the error of HSE06's gap. In our tests on 44 magnetic insulators of 3d metals, HSE06 missed the measured gap, mostly an edge of absorption, by 0.7 eV on average, and was usually too wide.", "Coordinates of k are in the reciprocal axes of the conventional cell.", "The remaining notes are on the crystal's structure and ground state.", "In our tests on oxides, the gap in r²SCAN with a U missed measured ones by 0.5 eV on average, and was about as often too wide as too narrow.", "r²SCAN+U can choose the wrong magnetic order, or give one to a crystal that really has none."], "values": {"refractive_index_at_long_wavelengths": 2.62, "electronic_permittivity": 6.84, "refractive_index_at_589_nm": 3.11, "refractive_index_at_589_nm_by_polarisation": {"across c": 2.84, "along c": 3.59}, "birefringence_at_long_wavelengths": 0.006, "birefringence_at_589_nm": 0.753, "abbe_number": null, "onset_of_direct_absorption_at_1_per_μm_eV": 1.66, "onset_above_band_gap_eV": 0.14, "onset_of_direct_absorption_at_10_per_μm_eV": 1.81, "direct_absorption_at_589_nm_per_μm": 45, "efficiency_of_an_ideal_solar_cell_0.5_μm_thick_by_direct_absorption_percent": 26.5}, "structure": {"cell": {"a": 5.172, "c": 14.081}, "sites": [["Zn", "3a", 0, 0, 0], ["Mn", "3a", 0, 0, 0.2112], ["Mn", "3a", 0, 0, 0.7251], ["Sn", "3a", 0, 0, 0.5186], ["O", "9b", 0.0356, 0.6971, 0.2818], ["O", "9b", 0.0405, 0.376, 0.7905]], "relaxed_in": "r²SCAN+U (U = 1.7 eV on Mn)", "starting_structure": "a calculated one from the Alexandria database"}, "ground_state": {"method": "r²SCAN+U", "program": "our DFT code", "energy_above_hull_meV_per_atom": 88, "magnetic_order": "ferromagnetic"}, "repeats": [{"of": "an absorption spectrum", "report": ["Where the record gives no value, any figure that this repeat has for it isn't a value either.", "Optical spectrum by independent particles, in VASP with r²SCAN+U, on the structure that r²SCAN+U relaxed in our DFT code, without excitons, local fields, phonons or spin–orbit coupling. It takes from our DFT code what the highest bands add to ε₁. VASP's own direct gap at our DFT code's k-point is 0.82 eV, against 0.84 in our DFT code. VASP's spectrum is moved to the first run's gaps in HSE06, which weren't repeated here. VASP's usual k-meshes left some of the spectrum's values unsettled, so they are all from a denser run.", "It gives: Kane energy of the transition across the least direct gap, 0.32 eV; photon energy at which absorption reaches 1 per μm, 1.70 eV; height of the onset of absorption above the band gap, 0.18 eV; absorption coefficient at 589 nm, 47.92 per μm; spread of the onset of absorption between polarisations, 0.05 eV; electronic permittivity by independent particles, 6.85; long-wave birefringence by independent particles, 0.002.", "What follows moves so much on a coarser k-mesh that VASP's result doesn't count as converged, and so it is set aside: refractive index at 589 nm, 3.22 (3.37 on the coarser); birefringence at 589 nm, 0.756 (0.838 on the coarser); limiting solar efficiency of a film 500 nm thick, 25.4% (24.3% on the coarser)."]}], "notes_on_the_results": {"notes": ["Every transition is moved up by 0.81 eV, which makes the least direct gap 1.65 eV, as in HSE06. The band gap in HSE06 is 1.52 eV, and without phonons nothing is absorbed between the two.", "The transition across r²SCAN+U's least direct gap, at the zone-boundary point k = (0.5, 0, 0.5), is weak: its Kane energy 2|p|²/m is 0.33 eV, as a mean over polarisations (0.45 across c and 0.10 along c). The first transition at that point whose mean Kane energy is 1 eV or more lies 0.30 eV higher.", "The polarisations' onsets lie close together: their spread, from where one reaches 1 per μm to where all do, is 0.08 eV.", "Up to 9 eV, the mean ε₂, smoothed, has peaks of 12 at 2.1 eV, 3.0 at 4.0 eV and 3.9 at 6.4 eV.", "Light of 589 nm lies above the direct gap, so the index there is the real part of a complex one, which we haven't tested and which can change fast with the wavelength. The mean index doesn't rise from 656 nm to 486, where it is 4.01 and 1.39, so it has no Abbe number.", "Sunlight (AM1.5G) offers 28.3 mA/cm² above the band gap of 1.52 eV, of which a film 500 nm thick on a mirror, with no reflection at its front, absorbs 23.6 by direct transitions. With only the radiative loss of a perfect absorber with that gap, a film's efficiency would be 26.5%."]}, "run_times": {"this_property": ["Our DFT code, HSE06 single point with band energies (10 atoms, 4×4×4 k-mesh, bands at 2 k-points, spin-polarised): 32 s on 16 vCPUs (AMD EPYC).", "Our DFT code, r²SCAN+U single point with independent-particle optics, 2 runs (10 atoms, 432 k-points, spin-polarised): 34 s (1 k-point for the optics, 23 empty bands) and 1.8 min (37 empty bands) on 16 vCPUs (AMD EPYC).", "Together these used 46 vCPU-minutes."]}}